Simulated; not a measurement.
{"formula": "C15H18Cl2S2", "space_group": "C2/c", "property": "orbital make-up of the electronic states", "method": {"name": "r²SCAN+rVV10, with Löwdin's projections of the states", "program": "our DFT code", "known_error": "In our tests on 61 crystals, our DFT code and VASP agreed within 0.05 eV on a centre and 1 point on a share nine times in ten, but another choice of orbitals often changes a share by 10 to 60% of itself, and typically moves a centre by 0.1 eV, or by 0.3 for an early metal's d and 0.7 for a metal's p."}, "notes": ["Our DFT code projects the states on free atoms' orbitals, made orthogonal by Löwdin's method, and our own script averages over energy, so counts and shares are approximate.", "A shell's centre is the mean energy of the middle 80% of its filled states, over all its element's atoms, and its marks are the means around their 10% and 90% points. Its count includes its share of the bonds, so a formally empty shell has one too.", "Energies are from the valence-band top, and states are counted down to −12 eV, or −17 for C 2p, S 3p and Cl 3p. A shell may have gaps between its marks, so its centre is a mean and needn't be a level. Weight in a distant band can pull a mark far out, and the centre too.", "The shares of the highest filled and the lowest empty state are means over any states that are degenerate with them. Those within 0.3 eV can differ, since a flatter band nearby can outweigh that state.", "The rest of the states lies in shells that aren't named, such as most elements' outer s, or in no orbital, as between the atoms.", "The remaining notes are on the crystal's structure and ground state.", "In a crystal of molecules, the gap in r²SCAN+rVV10 was typically 35 to 45% narrower than by G₀W₀ in our tests."], "structure": {"cell": {"a": 20.371, "b": 4.982, "c": 15.929, "beta": 114.73}, "sites": [["C", "4e", 0, 0.1802, 0.25], ["C", "8f", 0.0593, 0.4076, 0.6507], ["C", "8f", 0.0689, 0.3387, 0.296], ["C", "8f", 0.0954, 0.4707, 0.7503], ["C", "8f", 0.1072, 0.1235, 0.4569], ["C", "8f", 0.1153, 0.3042, 0.3872], ["C", "8f", 0.1614, 0.3623, 0.807], ["C", "8f", 0.2047, 0.1571, 0.784], ["H", "8f", 0.005, 0.0471, 0.1983], ["H", "8f", 0.0007, 0.417, 0.6225], ["H", "8f", 0.0552, 0.1547, 0.4603], ["H", "8f", 0.0763, 0.2169, 0.633], ["H", "8f", 0.1105, 0.0874, 0.9401], ["H", "8f", 0.1496, 0.1593, 0.5258], ["H", "8f", 0.1813, 0.0434, 0.2789], ["H", "8f", 0.2065, 0.2012, 0.7178], ["H", "8f", 0.2397, 0.3498, 0.1636], ["S", "8f", 0.1909, 0.4972, 0.9159], ["Cl", "8f", 0.0834, 0.3406, 0.0833]], "relaxed_in": "r²SCAN+rVV10", "starting_structure": "a measured one from the Crystallography Open Database"}, "values": {"filled_shells": {"C 2p": {"electrons_per_atom": 3.2, "centre_eV": null, "lower_mark_eV": null, "upper_mark_eV": -1.5}, "H 1s": {"electrons_per_atom": 0.7, "centre_eV": -5.31, "lower_mark_eV": -9.3, "upper_mark_eV": -2.8}, "S 3p": {"electrons_per_atom": 3.9, "centre_eV": -3.58, "lower_mark_eV": null, "upper_mark_eV": -0.8}, "Cl 3p": {"electrons_per_atom": 5.2, "centre_eV": -2.98, "lower_mark_eV": -6.0, "upper_mark_eV": -1.9}}, "shares_within_0.3_eV_of_the_valence_band_top_percent": {"C 2p": 85, "H 1s": 9, "Cl 3p": 3, "S 3p": 1, "the rest": 2}, "shares_within_0.3_eV_of_the_conduction_band_bottom_percent": {"C 2p": 56, "Cl 3p": 13, "S 3p": 12, "H 1s": 6, "the rest": 13}, "shares_of_the_highest_filled_state_percent": {"C 2p": 86, "H 1s": 9, "Cl 3p": 3, "S 3p": 1, "the rest": 2}, "shares_of_the_lowest_empty_state_percent": {"C 2p": 53, "Cl 3p": 14, "S 3p": 12, "H 1s": 5, "the rest": 16}}, "ground_state": {"method": "r²SCAN+rVV10", "program": "our DFT code", "energy_above_hull_meV_per_atom": 107, "magnetic_order": "none"}, "notes_on_the_results": {"notes": ["Part of C 2p lies far down, among the s bands, which pull its lower mark down to −11.4 eV, and can pull its centre too, which comes out at −5.49 eV, so neither is given as a value.", "Part of S 3p lies far down, among the s bands, which pull its lower mark down to −8.6 eV, so that isn't given as a value."]}, "run_times": {"this_property": ["Our DFT code, r²SCAN+rVV10 single point with density of states (74 atoms, 6×6×6 k-mesh, 12×12×12 k-mesh for the density of states): 6.3 min on 16 vCPUs (AMD EPYC)."]}}